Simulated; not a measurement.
{"formula": "BeO", "crystal": "BeO", "space_group": "P6_3mc", "property": "how much a point defect lowers the lattice thermal conductivity", "of": {"defect": "Cl on O's site", "site": "2b (0.3333, 0.6667, 0.3779)", "charge": 1, "unpaired_electrons": 0, "guest's_distance_from_that_site_in_r²SCAN_Å": 0.04, "masses_amu": {"Cl": 35.4, "O": 16.0}, "1e20_per_cm3_as_percent_of_the_atoms": 0.069}, "series": ["Defects on O's site in BeO, at a charge of +1, as scatterers of heat", "Cl on O's site in BeO, at each charge, as a scatterer of heat", "Cl on O's site in different crystals, at a charge of +1, as a scatterer of heat"], "method": {"programs": "VASP 6.6.1 for the forces, phono3py 4.13 for three-phonon scattering and the Boltzmann equation, FourPhonon 1.3 for four-phonon scattering, and our own scripts for the sum over the three lowest branches, isotope scattering (by Tamura's formula), relaxations, force constants and T-matrix", "steps": ["The defect's spin and starting structure were taken from a separate search of ours in VASP, among several structures. By that search's energies in r²SCAN, set against HSE06's band edges, this is its stable charge for Fermi levels from 0 to 8.46 eV above the valence-band top, in a gap of 9.56 eV.", "It was relaxed in r²SCAN in supercells of 72 and 192 sites, and from r²SCAN's structure in HSE06 and in PBEsol in 72, each at that method's own lattice constants, in a uniform background charge. Since one k-point can distort a defect in the small supercell, r²SCAN relaxed it there with 3 symmetric ones, and the force that one alone then leaves was taken out of the other two methods' relaxations. Its distances and stretching constants are given for the large supercell in r²SCAN, and for the small one in the other two.", "In each of those, force constants were calculated for the guest and its first neighbours, and for any far-moved or spin-bearing atoms and their neighbours, by moves of ±0.02 Å, with symmetry used for equivalent atoms. In r²SCAN's small supercell that was done for the nearest 18 atoms, out to about the second neighbours, and every method takes the outer ones' part from there. HSE06 and PBEsol take the change from the small supercell to the large one from r²SCAN. Further out, to about 7 Å, the change in the force constants comes from the defect's strain and the pure crystal's third-order constants.", "Each phonon's rate of scattering is the T-matrix's, which holds to all orders for one defect in an endless crystal (after Mingo and others, 2010). It's averaged over the defect's orientations, multiplied by the concentration, and added to the phonon's other rates. A rate that is given for a frequency is a weighted mean over the phonons within about 12% of it, each scaled to it as the fourth power (or within about 20% and as the square, for the pure crystal's). So near a sharp resonance it can be far from the rate at that very frequency. Mass and bonds interfere, so their separate parts don't add up to the whole. A resonance here is a frequency at which one scattering channel's phase shift rises through an odd multiple of π/2, where that channel scatters as strongly as it can. It may be sharp or very broad, and is counted only if the shift goes on by at least 0.1π before it falls back. The shifts are found with the crystal's spectrum smoothed over about 0.2% of its highest frequency, so a resonance that needs a sharper feature of that spectrum, such as a flat band's edge, isn't counted. In 200 tests on coarser grids of frequencies and wavevectors, 96% gave the same result within 3%. In the others the lowest resonance moved by up to 60%, or was found on only one grid.", "The pure crystal was relaxed in each method, at 0 K and with no thermal expansion. HSE06's was relaxed in r²SCAN with the hybrid's change in the forces and stress added, as found in a supercell of 72 atoms.", "Its harmonic force constants come from moving each atom by ±0.02 Å, in r²SCAN in a supercell of 192 atoms. HSE06's and PBEsol's are those, plus the method's own difference from r²SCAN in 72 atoms. Each supercell has one k-point, away from Γ, and a cutoff of 420 eV. The dipoles' long-range part has VASP's Born charges in PBEsol, and the electronic permittivity in r²SCAN from our DFT code. It's multiplied by 0.97 in HSE06 and 0.87 in PBEsol, as fitted to their distant force constants.", "Its third- and fourth-order constants were fitted to the forces in small, randomly shaken supercells, in r²SCAN and in PBEsol. HSE06 has no fit of its own. It takes r²SCAN's, with the third order multiplied by 1.06, the ratio of the two methods' cubic forces in one shaken supercell.", "The conductivity is the lattice's alone, with three-phonon, four-phonon and natural isotope scattering, and is a mean over directions unless one is named. Relaxation times were summed over a mesh of 10,625 wavevectors, except in the three lowest branches, which our own script summed over 6,000 distinct ones that crowd towards Γ. There the three- and four-phonon rates are interpolated, with the three-phonon ones near Γ calculated on meshes two and four times as fine. For longer waves than were calculated, both are taken to fall as the square of the frequency. What the full solution of the Boltzmann equation adds to the relaxation times' result was taken from a mesh of 2,025 wavevectors, and the tunnelling between branches was added."], "known_error": "This method missed our pass mark against measurements at 300 K. For 11 impurities that give few free carriers, r²SCAN's added thermal resistivity is typically off by a factor of 1.6, either way, where the mark was 1.5. The worst three are off by 2.5 to 3, and the conductivity itself typically by 22%. Of 21 pairs of their samples that differ clearly, 15 are in the right order. A twelfth impurity gave no result. No oxide is in that check. It's much worse for dopants that give free carriers. For five in Si, 3C-SiC and GaN, the measured added resistivity is typically four times r²SCAN's, and can be far more, probably because the carriers' own scattering is left out. So these values aren't those of a crystal with that many free carriers. The change in the force constants is cut off beyond the nearest atoms, in every method alike. Against r²SCAN's own forces for a frozen sound wave, on ten dopants, that put the bonds' part of the scattering off by about 10% in the middle of the acoustic band, and by a typical factor of 1.5 (2.7 at worst) at the lowest frequencies tested, either way. Against published calculations of 12 defects, r²SCAN's added resistivity is within 40% for nine. For three shallow dopants it's about two to four times smaller than theirs, which we haven't explained."}, "results": {"r²SCAN": {"mean_conductivity_at_300_K_without_free_carriers_W_per_m_K": {"pure": 348, "1e17 per cm³": 348, "1e18 per cm³": 344, "1e19 per cm³": 313, "1e20 per cm³": 188, "1e21 per cm³": 71.1}, "defects_per_cm3_that_lower_it_by": {"a tenth": 1e+19, "half": 1.2e+20}, "with_1e20_defects_per_cm3": {"fall_at_300_K_percent": 46, "added_thermal_resistivity_at_300_K_m_K_per_kW": 2.4, "conductivity_at_300_K_with_part_of_the_scattering_W_per_m_K": {"the change of mass alone": 232, "the change of the bonds alone": 233}, "other_conductivities_W_per_m_K": {"across c, at 300 K": {"pure": 346, "with_defects": 187}, "along c, at 300 K": {"pure": 353, "with_defects": 192}, "at 200 K": {"pure": 692, "with_defects": 289}, "at 400 K": {"pure": 228, "with_defects": 146}, "at 600 K": {"pure": 131, "with_defects": 99.7}, "with boundaries that limit free paths to 20 nm, at 300 K": {"pure": 55.0, "with_defects": 43.7}, "with boundaries that limit free paths to 100 nm, at 300 K": {"pure": 155, "with_defects": 94.5}, "with boundaries that limit free paths to 1000 nm, at 300 K": {"pure": 291, "with_defects": 153}}, "below_which_half_of_the_heat_is_carried_by_relaxation_times_at_300_K": {"frequency_THz": {"pure": 11}, "free_path_nm": {"pure": 87}}, "mean_scattering_rates_of_phonons_at_300_K_per_ns": {"3 THz": {"by_the_defects": 0.47, "by_their_mass_alone": 0.26, "by_their_bonds_alone": 0.15, "in_the_pure_crystal": 11}, "4 THz": {"by_the_defects": 1.9, "by_their_mass_alone": 0.92, "by_their_bonds_alone": 0.54, "in_the_pure_crystal": 22}, "6 THz": {"by_the_defects": 24, "by_their_mass_alone": 7.3, "by_their_bonds_alone": 3.5, "in_the_pure_crystal": 56}, "8 THz": {"by_the_defects": 170, "by_their_mass_alone": 45, "by_their_bonds_alone": 21, "in_the_pure_crystal": 85}, "12 THz": {"by_the_defects": 87, "by_their_mass_alone": 47, "by_their_bonds_alone": 62, "in_the_pure_crystal": 73}, "16 THz": {"by_the_defects": 98, "by_their_mass_alone": 55, "by_their_bonds_alone": 66, "in_the_pure_crystal": 89}}}, "lowest_resonance": {"frequency_THz": 8.0}, "the_guest's_neighbours": [{"to": "3 Be", "distance_Å": 1.99, "stretching_constant_eV_per_Å2": 5.5}, {"to": "1 Be", "distance_Å": 2.04, "stretching_constant_eV_per_Å2": 3.6}], "O's_neighbours_in_the_pure_crystal": [{"to": "3 Be", "distance_Å": 1.64, "stretching_constant_eV_per_Å2": 5.0}, {"to": "1 Be", "distance_Å": 1.65, "stretching_constant_eV_per_Å2": 4.6}], "principal_stiffnesses_against_moving_that_atom_alone_eV_per_Å2": {"Cl": [17.9, 18.4, 18.4], "O in the pure crystal": [20.6, 20.6, 20.6]}}, "HSE06": {"mean_conductivity_at_300_K_without_free_carriers_W_per_m_K": {"pure": 377, "1e17 per cm³": 377, "1e18 per cm³": 373, "1e19 per cm³": 338, "1e20 per cm³": 201, "1e21 per cm³": 75.5}, "defects_per_cm3_that_lower_it_by": {"a tenth": 9.5e+18, "half": 1.2e+20}, "with_1e20_defects_per_cm3": {"fall_at_300_K_percent": 47, "added_thermal_resistivity_at_300_K_m_K_per_kW": 2.3, "conductivity_at_300_K_with_part_of_the_scattering_W_per_m_K": {"the change of mass alone": 250, "the change of the bonds alone": 252}, "other_conductivities_W_per_m_K": {"across c, at 300 K": {"pure": 374, "with_defects": 199}, "along c, at 300 K": {"pure": 385, "with_defects": 205}, "at 200 K": {"pure": 749, "with_defects": 308}, "at 400 K": {"pure": 249, "with_defects": 156}, "at 600 K": {"pure": 146, "with_defects": 109}, "with boundaries that limit free paths to 20 nm, at 300 K": {"pure": 56.8, "with_defects": 45.2}, "with boundaries that limit free paths to 100 nm, at 300 K": {"pure": 162, "with_defects": 98.6}, "with boundaries that limit free paths to 1000 nm, at 300 K": {"pure": 312, "with_defects": 160}}, "below_which_half_of_the_heat_is_carried_by_relaxation_times_at_300_K": {"frequency_THz": {"pure": 11}, "free_path_nm": {"pure": 92}}, "mean_scattering_rates_of_phonons_at_300_K_per_ns": {"3 THz": {"by_the_defects": 0.47, "by_their_mass_alone": 0.25, "by_their_bonds_alone": 0.16, "in_the_pure_crystal": 12}, "4 THz": {"by_the_defects": 1.9, "by_their_mass_alone": 0.89, "by_their_bonds_alone": 0.55, "in_the_pure_crystal": 22}, "6 THz": {"by_the_defects": 24, "by_their_mass_alone": 6.9, "by_their_bonds_alone": 3.5, "in_the_pure_crystal": 51}, "8 THz": {"by_the_defects": 170, "by_their_mass_alone": 43, "by_their_bonds_alone": 22, "in_the_pure_crystal": 75}, "12 THz": {"by_the_defects": 86, "by_their_mass_alone": 47, "by_their_bonds_alone": 62, "in_the_pure_crystal": 73}, "16 THz": {"by_the_defects": 99, "by_their_mass_alone": 51, "by_their_bonds_alone": 63, "in_the_pure_crystal": 85}}}, "lowest_resonance": {"frequency_THz": 7.9}, "the_guest's_neighbours": [{"to": "3 Be"}, {"to": "1 Be", "distance_Å": 2.02, "stretching_constant_eV_per_Å2": 3.9}], "O's_neighbours_in_the_pure_crystal": [{"to": "3 Be", "distance_Å": 1.64, "stretching_constant_eV_per_Å2": 5.5}, {"to": "1 Be", "distance_Å": 1.65, "stretching_constant_eV_per_Å2": 5.1}], "principal_stiffnesses_against_moving_that_atom_alone_eV_per_Å2": {"Cl": [18.1, 18.7, 18.7], "O in the pure crystal": [21.4, 21.4, 21.4]}}, "PBEsol": {"mean_conductivity_at_300_K_without_free_carriers_W_per_m_K": {"pure": 366, "1e17 per cm³": 366, "1e18 per cm³": 362, "1e19 per cm³": 329, "1e20 per cm³": 198, "1e21 per cm³": 75.5}, "defects_per_cm3_that_lower_it_by": {"a tenth": 9.8e+18, "half": 1.2e+20}, "with_1e20_defects_per_cm3": {"fall_at_300_K_percent": 46, "added_thermal_resistivity_at_300_K_m_K_per_kW": 2.3, "conductivity_at_300_K_with_part_of_the_scattering_W_per_m_K": {"the change of mass alone": 246, "the change of the bonds alone": 249}, "other_conductivities_W_per_m_K": {"across c, at 300 K": {"pure": 362, "with_defects": 196}, "along c, at 300 K": {"pure": 376, "with_defects": 203}, "at 200 K": {"pure": 738, "with_defects": 307}, "at 400 K": {"pure": 241, "with_defects": 153}, "at 600 K": {"pure": 140, "with_defects": 105}, "with boundaries that limit free paths to 20 nm, at 300 K": {"pure": 55.7, "with_defects": 44.4}, "with boundaries that limit free paths to 100 nm, at 300 K": {"pure": 158, "with_defects": 96.4}, "with boundaries that limit free paths to 1000 nm, at 300 K": {"pure": 301, "with_defects": 156}}, "below_which_half_of_the_heat_is_carried_by_relaxation_times_at_300_K": {"frequency_THz": {"pure": 10}, "free_path_nm": {"pure": 91}}, "mean_scattering_rates_of_phonons_at_300_K_per_ns": {"3 THz": {"by_the_defects": 0.55, "by_their_mass_alone": 0.28, "by_their_bonds_alone": 0.17, "in_the_pure_crystal": 12}, "4 THz": {"by_the_defects": 2.3, "by_their_mass_alone": 1.0, "by_their_bonds_alone": 0.62, "in_the_pure_crystal": 22}, "6 THz": {"by_the_defects": 36, "by_their_mass_alone": 8.5, "by_their_bonds_alone": 4.1, "in_the_pure_crystal": 49}, "8 THz": {"by_the_defects": 170, "by_their_mass_alone": 54, "by_their_bonds_alone": 35, "in_the_pure_crystal": 70}, "12 THz": {"by_the_defects": 87, "by_their_mass_alone": 44, "by_their_bonds_alone": 61, "in_the_pure_crystal": 74}, "16 THz": {"by_the_defects": 95, "by_their_mass_alone": 52, "by_their_bonds_alone": 62, "in_the_pure_crystal": 94}}}, "lowest_resonance": {"frequency_THz": 7.5}, "the_guest's_neighbours": [{"to": "3 Be"}, {"to": "1 Be", "distance_Å": 2.03, "stretching_constant_eV_per_Å2": 3.9}], "O's_neighbours_in_the_pure_crystal": [{"to": "3 Be", "distance_Å": 1.65, "stretching_constant_eV_per_Å2": 5.6}, {"to": "1 Be", "distance_Å": 1.65, "stretching_constant_eV_per_Å2": 5.1}], "principal_stiffnesses_against_moving_that_atom_alone_eV_per_Å2": {"Cl": [16.9, 17.5, 17.5], "O in the pure crystal": [20.1, 20.1, 20.2]}}}, "structure": {"host": {"cell_in_Å": {"r²SCAN": {"a": 2.693, "c": 4.374}, "HSE06": {"a": 2.684, "c": 4.36}, "PBEsol": {"a": 2.694, "c": 4.376}}, "sites_in_r²SCAN": [["Be", "2b", 0.3333, 0.6667, 0.0001], ["O", "2b", 0.3333, 0.6667, 0.3779]], "starting_structure": "a measured one from the Crystallography Open Database"}, "the_guest's_place_in_r²SCAN_as_fractions_of_the_cell": [0.333, 0.667, 0.369], "nearby_atoms_in_r²SCAN_in_Å_from_the_guest_with_x_along_a_and_y_in_the_plane_of_a_and_b": [["Cl", 0.0, 0.0, 0.0], ["Be", 1.61, -0.93, 0.69], ["Be", 0.0, 1.86, 0.69], ["Be", -1.61, -0.93, 0.69], ["Be", 0.0, 0.0, -2.04], ["O", 1.37, -0.79, -2.22], ["O", 0.0, 1.59, -2.22], ["O", -1.37, -0.79, -2.22], ["O", -1.36, 2.38, 0.04], ["O", 1.38, -2.37, 0.04], ["O", 2.74, -0.01, 0.04], ["O", 1.36, 2.38, 0.04], ["O", -2.74, -0.01, 0.04], ["O", -1.38, -2.37, 0.04], ["O", 1.38, -0.8, 2.26], ["O", 0.0, 1.59, 2.26], ["O", -1.38, -0.8, 2.26], ["Be", 0.0, 0.0, 2.78]]}, "notes": {"on all the methods": ["These values are for this defect alone, spread at random, with no clusters or precipitates. The higher concentrations may be far more than the crystal can dissolve.", "A charged defect comes with free carriers or with other defects that balance its charge, and their own scattering is left out, as is any heat that carriers conduct. For a shallow dopant, the free carriers can scatter more than the dopant does.", "The charge's pull on the ions is included only within the supercell. In 16 tests in r²SCAN, carrying it on to 11 Å by Coulomb's law typically raised the added resistivity by about 10% (from −4 to +21%), so it's probably a little low here, unless other charges screen that pull. The rates at the lowest frequencies typically rose by half, and at most nearly threefold, while some others fell. In 56 more tests it moved the lowest resonance by over 10% in about a tenth, and at most by a factor of two.", "Spin–orbit coupling is left out.", "In r²SCAN, the added resistivity at 1e20 per cm³ changes by 0.98% without the finest mesh of wavevectors, by relaxation times, and by 0.23% if the second neighbours' own force constants come from the strain alone.", "The pure crystal's own force constants and scattering rates were calculated once beforehand, in 112 core-hours, which the runs below leave out.", "VASP prints its BRMIX warning once in a charged cell's first, rough run, since that starts from neutral atoms' density. That one is harmless."]}, "run_times": ["r²SCAN relaxation in VASP (72 atoms): 374 s on 32 vCPUs (Intel Xeon).", "r²SCAN relaxation in VASP, 2 runs (72 to 192 atoms): 35 to 717 s each on 16 vCPUs (AMD EPYC, Intel Xeon).", "r²SCAN force constants in VASP, 3 runs (72 to 192 atoms): 1,078 to 1,561 s each on 16 vCPUs (AMD EPYC, Intel Xeon).", "the change in the force constants, and the supercell's stability, 4 runs: 1 to 3 s each on 4 vCPUs (AMD EPYC).", "the T-matrix, and the Boltzmann equation in phono3py, 3 runs: 193 to 301 s each on 16 vCPUs (AMD EPYC, Intel Xeon).", "the scattering's phase shifts, for any resonances, 3 runs: 74 to 92 s each on 16 vCPUs (AMD EPYC).", "HSE06 relaxation in VASP (72 atoms): 154 s on 16 vCPUs (AMD EPYC).", "HSE06 force constants in VASP (72 atoms): 1,447 s on 16 vCPUs (AMD EPYC).", "PBEsol relaxation in VASP (72 atoms): 47 s on 16 vCPUs (AMD EPYC).", "PBEsol force constants in VASP (72 atoms): 394 s on 16 vCPUs (AMD EPYC)."]}